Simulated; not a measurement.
{"material": "amorphous Dy₀.₆Si₀.₄O₁.₇ on SiGe₃", "family": "amorphous insulators on silicon, germanium and other cubic channels", "design": {"channel": "SiGe3", "host": "Dy", "guest": "Si", "share": 0.4, "nitrogen": 0}, "what": "one cell of amorphous Dy₀.₆Si₀.₄O₁.₇", "formula": "Dy24O68Si16", "method": "Quenched from the melt with the learned potential PET-MAD, which also gave the vibrations, and relaxed with its cell in r²SCAN (our DFT code). The gap with vibrations is from one snapshot, so its difference from the gap at rest is noisy. A gap is at Γ. It passes over one filled level for every 20 anions, and up to as many empty ones that are spread over fewer than ten atoms. The optical permittivity is from r²SCAN in VASP.", "check_against_measurements": {"summary": "This method failed its check, against internal photoemission from one group on 12 channels and photoemission from seven groups on silicon. Between channels, a change in the insulator's conduction edge over the channel's valence edge was 0.68 eV off (root mean square), where 0.5 was allowed and predicting no change gives 0.70. A change of insulator was 0.69 eV off for electrons, against 0.64, and 0.87 for holes, against 0.92. Without silica, both were about twice as far off as predicting no change. Against internal photoemission, the conduction edges of insulators other than silica lay 0.5 eV too low on silicon, on average, and 0.5 eV too high on germanium. Barriers for holes were 0.7 eV too high on average, and Al₂O₃'s and HfO₂'s on silicon 0.9 to 2.3 eV too high. Nine of the alloy channels weren't compared, SiGe among them. The channel's gap, which the barrier for electrons subtracts, is unchecked, as are the density, the permittivity and the bonds.", "properties": {}}, "known_limit": "Where our DFT code holds a lanthanide's 4f shell in the core, it uses pslibrary's PAW files with an added f projector. That projector was set by agreement with VASP, so a repeat in VASP isn't wholly independent.", "caveats": ["The learned potential treated Dy as Y. DFT has Dy with its 4f shell in the core, so the edges leave out any 4f levels.", "By our own rule, a cell is partly crystallised if its cations' strongest Bragg peak is over half a perfect crystal's. Glassy ones have 0.15 to 0.4 of it, and some lie between.", "The hybrid's gaps of these glasses can miss those of real films by about 2 eV either way. Silica's is 9.9 eV against a measured 8.9 (Afanas'ev and Stesmans, 2000)."], "quench_ps": 13.8, "partly_crystallised": false, "density_g_cm3": 5.999, "optical_permittivity_zz": 3.125, "gap_ev": {"r2scan": 4.662, "hse06": 5.709, "dielectric_dependent_pbe0": 7.114, "dielectric_dependent_pbe0_with_vibrations": 7.003}, "cations": {"Dy": {"anions_around": 6.708, "median_bond_angstrom": 2.331}, "Si": {"anions_around": 4.0, "median_bond_angstrom": 1.625}}, "largest_force_left_ev_angstrom": 0.022, "structure_from_learned_potential": {"lattice_angstrom": [[11.514, 0.0, 0.0], [0.0, 11.514, 0.0], [0.0, 0.0, 11.514]], "sites_fractional": [["Dy", 0.8781, 0.3954, 0.0312], ["O", 0.614, 0.1437, 0.5855], ["O", 0.038, 0.4934, 0.9779], ["Dy", 0.9453, 0.9542, 0.9326], ["Si", 0.1319, 0.8283, 0.0906], ["O", 0.8922, 0.4775, 0.5408], ["O", 0.5208, 0.4181, 0.0816], ["Si", 0.3527, 0.2483, 0.4555], ["O", 0.3565, 0.1125, 0.5174], ["O", 0.1288, 0.7725, 0.222], ["O", 0.8125, 0.0682, 0.0873], ["O", 0.3685, 0.1469, 0.0428], ["O", 0.3868, 0.6212, 0.0887], ["O", 0.4717, 0.538, 0.8887], ["Si", 0.6559, 0.9138, 0.8035], ["Dy", 0.4474, 0.114, 0.708], ["Si", 0.4199, 0.9873, 0.4657], ["O", 0.8112, 0.5481, 0.946], ["Dy", 0.4495, 0.767, 0.6935], ["Dy", 0.2851, 0.6243, 0.9151], ["O", 0.5472, 0.6044, 0.6508], ["Dy", 0.1071, 0.8092, 0.614], ["Dy", 0.9665, 0.6428, 0.8772], ["Si", 0.4974, 0.5464, 0.0313], ["O", 0.5272, 0.9678, 0.8149], ["O", 0.1677, 0.1078, 0.2702], ["O", 0.2523, 0.9008, 0.0844], ["Si", 0.8752, 0.1522, 0.4355], ["O", 0.7709, 0.1975, 0.7415], ["O", 0.2977, 0.5323, 0.7404], ["O", 0.8858, 0.7786, 0.9692], ["O", 0.2172, 0.2798, 0.4597], ["Dy", 0.053, 0.3668, 0.5373], ["Dy", 0.0889, 0.2767, 0.248], ["O", 0.8942, 0.2659, 0.1888], ["Si", 0.8042, 0.1588, 0.1993], ["O", 0.2813, 0.7274, 0.574], ["O", 0.0917, 0.4097, 0.7194], ["O", 0.0243, 0.9215, 0.0985], ["Si", 0.2761, 0.6084, 0.4951], ["Dy", 0.8192, 0.4422, 0.3526], ["O", 0.8686, 0.514, 0.1799], ["Dy", 0.6639, 0.5872, 0.8211], ["Dy", 0.5969, 0.8652, 0.2874], ["Si", 0.6803, 0.2782, 0.8195], ["Si", 0.7938, 0.7258, 0.3753], ["O", 0.1631, 0.0064, 0.6442], ["Dy", 0.9682, 0.8938, 0.2949], ["O", 0.5801, 0.0403, 0.0483], ["O", 0.9713, 0.7001, 0.5577], ["Si", 0.1416, 0.4176, 0.0357], ["Dy", 0.3413, 0.0593, 0.2159], ["Dy", 0.4469, 0.4281, 0.6962], ["O", 0.3128, 0.943, 0.3844], ["Dy", 0.3388, 0.749, 0.2376], ["O", 0.4515, 0.9276, 0.5869], ["O", 0.13, 0.7206, 0.0003], ["O", 0.0832, 0.1006, 0.8591], ["O", 0.2549, 0.4183, 0.9566], ["O", 0.0797, 0.8855, 0.8058], ["O", 0.6714, 0.1999, 0.2152], ["O", 0.1652, 0.533, 0.5539], ["O", 0.8352, 0.6169, 0.7225], ["O", 0.0584, 0.9118, 0.4493], ["O", 0.7825, 0.8639, 0.3812], ["O", 0.9183, 0.7036, 0.3121], ["O", 0.7644, 0.6493, 0.4936], ["O", 0.4498, 0.8937, 0.1712], ["O", 0.4523, 0.3093, 0.5324], ["O", 0.8592, 0.079, 0.3105], ["Si", 0.1644, 0.5261, 0.6995], ["O", 0.2916, 0.0285, 0.831], ["O", 0.7273, 0.9722, 0.6978], ["Si", 0.1569, 0.0058, 0.7848], ["Si", 0.7343, 0.1018, 0.6425], ["O", 0.4048, 0.225, 0.3261], ["O", 0.839, 0.0818, 0.5494], ["O", 0.0918, 0.2842, 0.0457], ["O", 0.6341, 0.4286, 0.3871], ["O", 0.7921, 0.2624, 0.4218], ["O", 0.5614, 0.2059, 0.8456], ["O", 0.6356, 0.7779, 0.7892], ["O", 0.3684, 0.782, 0.8598], ["O", 0.1591, 0.4522, 0.1711], ["O", 0.7155, 0.8668, 0.1313], ["O", 0.3473, 0.265, 0.7579], ["Dy", 0.1627, 0.0637, 0.4603], ["Dy", 0.4088, 0.9363, 0.9707], ["O", 0.0202, 0.4217, 0.3576], ["O", 0.0088, 0.1905, 0.4466], ["O", 0.234, 0.6312, 0.3635], ["O", 0.6102, 0.6324, 0.0293], ["Dy", 0.2423, 0.2216, 0.9081], ["O", 0.6936, 0.6748, 0.2902], ["Dy", 0.7754, 0.6715, 0.098], ["Dy", 0.0704, 0.5858, 0.2711], ["Si", 0.703, 0.9793, 0.0502], ["Dy", 0.5961, 0.2442, 0.4056], ["O", 0.5265, 0.0219, 0.3805], ["O", 0.3883, 0.528, 0.5036], ["O", 0.7407, 0.9534, 0.9143], ["O", 0.6431, 0.3986, 0.7564], ["Dy", 0.5614, 0.5892, 0.4531], ["O", 0.1146, 0.6457, 0.7545], ["O", 0.7334, 0.2945, 0.9506], ["Si", 0.8715, 0.609, 0.5885], ["Dy", 0.5507, 0.2378, 0.0431], ["O", 0.4787, 0.7375, 0.3638]]}, "structure_after_r2scan": {"lattice_angstrom": [[11.786, 0.049, -0.005], [0.049, 11.329, -0.082], [-0.005, -0.082, 11.271]], "sites_fractional": [["Dy", 0.879, 0.3942, 0.0274], ["O", 0.6162, 0.1406, 0.583], ["O", 0.035, 0.5051, 0.9891], ["Dy", 0.9429, 0.9606, 0.9328], ["Si", 0.1351, 0.835, 0.0915], ["O", 0.8914, 0.4614, 0.5603], ["O", 0.5241, 0.4239, 0.0895], ["Si", 0.3492, 0.2481, 0.4593], ["O", 0.3476, 0.1073, 0.5144], ["O", 0.1209, 0.7714, 0.2207], ["O", 0.8123, 0.0674, 0.0823], ["O", 0.3726, 0.1493, 0.0406], ["O", 0.3974, 0.6291, 0.0887], ["O", 0.4759, 0.533, 0.8866], ["Si", 0.6507, 0.9146, 0.7999], ["Dy", 0.445, 0.1195, 0.7043], ["Si", 0.4126, 0.9806, 0.4639], ["O", 0.8203, 0.5514, 0.9355], ["Dy", 0.4471, 0.7622, 0.6927], ["Dy", 0.2894, 0.6267, 0.9223], ["O", 0.5518, 0.6026, 0.648], ["Dy", 0.1044, 0.8027, 0.609], ["Dy", 0.9738, 0.6507, 0.8779], ["Si", 0.5047, 0.5504, 0.0302], ["O", 0.5278, 0.9773, 0.8145], ["O", 0.1768, 0.1156, 0.2675], ["O", 0.2563, 0.9024, 0.0963], ["Si", 0.8749, 0.1471, 0.4371], ["O", 0.7673, 0.1887, 0.7468], ["O", 0.3008, 0.534, 0.7436], ["O", 0.8918, 0.7848, 0.9792], ["O", 0.2158, 0.2795, 0.4627], ["Dy", 0.0521, 0.3592, 0.5445], ["Dy", 0.0831, 0.2795, 0.2507], ["O", 0.8947, 0.2624, 0.1899], ["Si", 0.8039, 0.1581, 0.1991], ["O", 0.28, 0.7255, 0.58], ["O", 0.1005, 0.407, 0.7268], ["O", 0.033, 0.935, 0.0962], ["Si", 0.2826, 0.6046, 0.4979], ["Dy", 0.8131, 0.4351, 0.3574], ["O", 0.8366, 0.4986, 0.177], ["Dy", 0.6745, 0.5911, 0.8142], ["Dy", 0.5948, 0.8658, 0.2868], ["Si", 0.6811, 0.2816, 0.818], ["Si", 0.79, 0.7218, 0.3666], ["O", 0.1628, 0.9989, 0.6397], ["Dy", 0.9593, 0.8915, 0.2845], ["O", 0.5831, 0.0429, 0.0468], ["O", 0.9901, 0.6715, 0.5205], ["Si", 0.137, 0.4296, 0.0474], ["Dy", 0.3477, 0.0669, 0.2171], ["Dy", 0.453, 0.4263, 0.709], ["O", 0.3092, 0.9331, 0.3796], ["Dy", 0.3373, 0.7591, 0.2405], ["O", 0.4477, 0.9255, 0.5879], ["O", 0.1372, 0.7323, 0.9907], ["O", 0.0821, 0.1056, 0.8558], ["O", 0.2499, 0.4276, 0.9693], ["O", 0.0715, 0.886, 0.8012], ["O", 0.6735, 0.1982, 0.2168], ["O", 0.1759, 0.5221, 0.5512], ["O", 0.8505, 0.645, 0.7121], ["O", 0.0538, 0.9058, 0.4408], ["O", 0.7811, 0.8608, 0.3859], ["O", 0.9047, 0.7021, 0.2857], ["O", 0.7783, 0.6318, 0.48], ["O", 0.4538, 0.8966, 0.1673], ["O", 0.4478, 0.2981, 0.5463], ["O", 0.8578, 0.0732, 0.3086], ["Si", 0.1712, 0.5229, 0.7002], ["O", 0.2845, 0.0259, 0.8329], ["O", 0.7213, 0.9624, 0.6887], ["Si", 0.1537, 0.0046, 0.7834], ["Si", 0.7331, 0.0955, 0.6404], ["O", 0.4057, 0.2318, 0.3285], ["O", 0.842, 0.0757, 0.553], ["O", 0.0898, 0.2928, 0.0504], ["O", 0.6318, 0.423, 0.3942], ["O", 0.7889, 0.2554, 0.4254], ["O", 0.556, 0.2243, 0.8383], ["O", 0.6259, 0.7778, 0.7886], ["O", 0.373, 0.7827, 0.8626], ["O", 0.1493, 0.4634, 0.1872], ["O", 0.7153, 0.8676, 0.1322], ["O", 0.343, 0.267, 0.7663], ["Dy", 0.1605, 0.058, 0.4535], ["Dy", 0.4095, 0.9401, 0.9713], ["O", 0.0095, 0.4225, 0.3662], ["O", 0.0064, 0.1852, 0.4446], ["O", 0.242, 0.637, 0.3662], ["O", 0.6175, 0.6321, 0.0192], ["Dy", 0.2387, 0.2244, 0.9137], ["O", 0.6836, 0.6759, 0.2885], ["Dy", 0.7786, 0.6688, 0.0969], ["Dy", 0.0711, 0.5964, 0.3094], ["Si", 0.7027, 0.9791, 0.0477], ["Dy", 0.5925, 0.2396, 0.4087], ["O", 0.5145, 0.0227, 0.3779], ["O", 0.394, 0.5254, 0.5024], ["O", 0.7392, 0.9499, 0.9094], ["O", 0.6558, 0.4032, 0.7497], ["Dy", 0.5613, 0.5887, 0.4506], ["O", 0.1139, 0.6458, 0.7455], ["O", 0.7293, 0.2962, 0.9533], ["Si", 0.8842, 0.6027, 0.5801], ["Dy", 0.5513, 0.2421, 0.0429], ["O", 0.4769, 0.7437, 0.3676]]}, "run_times": ["r²SCAN and HSE06 on the channel's crystal in our DFT code (8 atoms): 227 s on 16 vCPUs (AMD EPYC).", "melt, quench and vibrations of the glass with PET-MAD, 6 runs (108 atoms): 1,056 to 2,107 s each on 4 vCPUs (AMD EPYC, Intel Xeon).", "r²SCAN relaxation of the glass in our DFT code, 6 runs (108 atoms): 201 to 553 s each on 16 vCPUs (AMD EPYC, Intel Xeon).", "levels of the glass in our DFT code, once with HSE06 and twice with dielectric-dependent PBE0, 6 runs (108 atoms): 202 to 467 s each on 16 vCPUs (AMD EPYC, Intel Xeon).", "melt and quench of the insulator on the channel with PET-MAD, 10 runs (231 atoms): 1,111 to 1,419 s each on 16 vCPUs (AMD EPYC, Intel Xeon).", "r²SCAN relaxation of the stack in our DFT code, 10 runs (231 atoms): 155 to 488 s each on 16 vCPUs (AMD EPYC, Intel Xeon)."]}